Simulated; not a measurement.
{"formula": "IrAs3", "space_group": "Im-3", "property": "Bader charges", "method": {"name": "r²SCAN, with Bader's analysis of the density", "program": "our DFT code", "known_error": "In our tests on over 100 crystals, our DFT code's and VASP's mean charges of an element differed by 0.01 e in the median, and by about 0.3 e at most, in perchlorates, where our DFT code's match a calculation with all the electrons."}, "notes": ["A Bader charge is not an oxidation state: in a salt it's usually smaller, and in an alloy it also counts how the atoms share the space.", "Our own script averages the atoms' charges, and gives any maximum of the density on a bond between two like atoms of a non-metal or metalloid to those atoms.", "The values leave out spin–orbit coupling.", "The remaining notes are on the crystal's structure and ground state.", "The ground state's two gaps alone don't show whether spin–orbit coupling has inverted the bands."], "caution": "The crystal's structure or ground state is in some doubt; see the notes after the results.", "values": {"mean_charges_e": {"Ir": -0.26, "As": 0.09}, "mean_basin_volumes_Å3": {"Ir": 19.4, "As": 19.1}}, "structure": {"cell": {"a": 8.514}, "sites": [["Ir", "8c", 0.25, 0.25, 0.25], ["As", "24g", 0, 0.1451, 0.3479]], "relaxed_in": "r²SCAN", "starting_structure": "a measured one from the Crystallography Open Database"}, "ground_state": {"method": "r²SCAN", "program": "our DFT code", "energy_above_hull_meV_per_atom": 0, "magnetic_order": "none"}, "notes_on_the_results": {"notes": ["The remaining notes are on the crystal's structure and ground state.", "In r²SCAN, a gap as narrow as this crystal's is often half the real one, or less."]}, "run_times": {"this_property": ["Our DFT code, r²SCAN single point with Bader charges (16 atoms, 5×5×5 k-mesh): 25 s on 4 vCPUs (Intel Xeon)."]}}